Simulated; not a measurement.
{"formula": "Ta8O13(SO4)8", "space_group": "R-3", "property": "refractive index and optical absorption", "method": {"name": "r²SCAN by independent particles, moved to HSE06's gap, without excitons, local fields, phonons or spin–orbit coupling", "program": "dft", "known_error": "We have no test on magnets, and in our tests on 54 other crystals with direct gaps over 1.2 eV, it missed the refractive index measured below the gap by 3% on average."}, "notes": ["The onsets share the error of HSE06's gap. We have no test on such magnets, and in our tests on 44 magnetic insulators of 3d metals HSE06 missed the measured gap by 0.7 eV on average.", "Coordinates of k are in the reciprocal axes of the conventional cell.", "The remaining notes are on the crystal's structure and ground state.", "Where the moments lie on non-metals, the gap in r²SCAN can be far narrower than a hybrid functional's.", "With spin–orbit coupling a gap in r²SCAN is usually too narrow, so it needn't be nearer the real one than the gap without.", "r²SCAN can choose the wrong magnetic order, or give one to a crystal that really has none."], "caution": "Some of these results are doubtful; see the notes after them.", "structure": {"cell": {"a": 10.373, "c": 26.486}, "sites": [["Ta", "6c", 0, 0, 0.3759], ["Ta", "18f", 0.0062, 0.4536, 0.8747], ["S", "6c", 0, 0, 0.1458], ["S", "18f", 0.0653, 0.4988, 0.3829], ["O", "3a", 0, 0, 0], ["O", "6c", 0, 0, 0.0926], ["O", "18f", -0.0035, 0.1322, 0.1674], ["O", "18f", 0.028, 0.8368, 0.2514], ["O", "18f", 0.0253, 0.5965, 0.4134], ["O", "18f", 0.0315, 0.759, 0.9657], ["O", "18f", 0.0505, 0.2933, 0.5008], ["O", "18f", 0.0697, 0.8908, 0.4137], ["O", "18f", 0.0733, 0.8975, 0.6731]], "relaxed_in": "r²SCAN", "starting_structure": "a guess, made by putting other elements into another crystal's structure, and relaxing or resizing it with learned potentials"}, "values": {"refractive_index_at_long_wavelengths": 1.83, "electronic_permittivity": 3.37, "refractive_index_at_589_nm": 1.9, "birefringence_at_long_wavelengths": 0.012, "birefringence_at_589_nm": 0.032, "abbe_number": null, "onset_of_direct_absorption_at_1_per_μm_eV": 2.18, "onset_above_band_gap_eV": 0.03, "onset_of_direct_absorption_at_10_per_μm_eV": 5.01, "direct_absorption_at_589_nm_per_μm": 0, "efficiency_of_an_ideal_solar_cell_0.5_μm_thick_by_direct_absorption_percent": 4.4}, "ground_state": {"method": "r²SCAN", "program": "dft", "energy_above_hull_meV_per_atom": 0, "magnetic_order": "ferromagnetic", "kind_of_order_is_decided_in_this_method": false}, "notes_on_the_results": {"notes": ["Every transition is moved up by 1.29 eV, which makes the least direct gap 2.15 eV, as in HSE06. That is also its band gap, to within 0.02 eV.", "The transition across r²SCAN's least direct gap, at a point near k = (0.17, −0.1, 0.35), is forbidden or nearly so: its Kane energy 2|p|²/m is under 0.01 eV. The first transition at that point whose mean Kane energy is 1 eV or more lies 2.97 eV higher.", "Some polarisation reaches 1 per μm at 2.15 eV, but from 2.51 to 4.78 eV none does, and only at 4.79 eV do they all. By axis, it is first reached at 2.17 eV across c and 4.79 eV along c. In between, the strongest absorption falls back to 0.00 per μm, at 2.70 eV.", "Up to 9 eV, the mean ε₂, smoothed by 0.1 eV, has peaks of 2.6 at 5.8 eV and 5.5 at 7.1 eV.", "The mean index doesn't rise from 656 nm to 486, where it is 1.87 and 1.87, so it has no Abbe number.", "Sunlight (AM1.5G) offers 11.6 mA/cm² above the band gap of 2.14 eV, of which a film 500 nm thick on a mirror, with no reflection at its front, absorbs 2.6. With only the radiative loss of a perfect absorber with that gap, a film's efficiency would be 4.4%. That is as uncertain as the absorption near the edge.", "The shift exceeds the gap that it corrects, so the strength of the absorption near the edge is uncertain. Where that absorption is strong, the index is uncertain too, even at long wavelengths. In a magnet one shift for all transitions is crude, and those within an ion's own shell, which colour many such crystals, are missing. Its magnetic order, with its orbitals, has less symmetry than the given structure, and so adds to any difference between polarisations. Domains, or warmth, would average that part out.", "The order of its spins splits polarisations that the given structure makes alike, so the spread of the onsets is unsure, and the birefringence may owe something to that order.", "Spin–orbit coupling, which is left out, narrows the band gap by an estimated 0.12 eV, and may move the onsets by as much. The absorption at 589 nm could then be much stronger.", "A weaker band lies below the main absorption, and the onset at 1 per μm may be either's.", "The remaining notes are on the crystal's structure and ground state.", "The magnetic order is undecided, since the lowest states are too close to rank with confidence.", "A distortion to a lower symmetry strains the crystal by up to 0.4% and shifts atoms by up to 0.09 Å, which is averaged out in the structure that is given.", "The ground state's band edges weren't searched for again with spin–orbit coupling, so its gap with that may be too wide."]}, "run_times": {"this_property": ["HSE06 single point with band energies (61 atoms, 12 k-points, bands at 10 k-points, spin-polarised): 3.5 min on 32 vCPUs (AMD EPYC).", "r²SCAN single point with independent-particle optics (61 atoms, 48 k-points, 24-point k-mesh for the optics, 429 bands, k·p interpolation between the k-points, spin-polarised): 4.8 min on 16 vCPUs (AMD EPYC).", "r²SCAN single point with independent-particle optics (61 atoms, 48 k-points, 1 k-point for the optics, 117 empty bands, spin-polarised): 3.7 min on 16 vCPUs (AMD EPYC).", "Together these used 4.1 vCPU-hours."]}}